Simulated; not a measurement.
{"formula": "Hf4Ir2Cu3", "space_group": "P-3m1", "property": "Mössbauer parameters", "of": {"nucleus": "193Ir"}, "method": {"name": "r²SCAN", "program": "dft", "known_error": "These runs use's own PAW data, which differ from the ground state's."}, "notes": ["Spin–orbit coupling is left out, which can move the gradients at and beside Hf and Ir. In our tests it moved some heavy elements' by next to nothing, and Bi's in Bi₂Se₃ by over half."], "values": {"sites": {"Ir": {"isomer_shift_mm_per_s": 2.53, "quadrupole_splitting_mm_per_s": 0.73, "Vzz_1e21_V_per_m2": 4.72, "asymmetry": 0, "Vzz_axis": "along c (along its bonds to Cu and Hf)"}}}, "structure": {"cell": {"a": 4.412, "c": 9.062}, "sites": [["Hf", "2c", 0, 0, 0.3368], ["Hf", "2d", "1/3", "2/3", 0.113], ["Ir", "2d", "1/3", "2/3", 0.8098], ["Cu", "1a", 0, 0, 0], ["Cu", "2d", "1/3", "2/3", 0.5075]], "relaxed_in": "r²SCAN", "starting_structure": "a calculated one from the Alexandria database"}, "ground_state": {"method": "r²SCAN", "program": "dft", "energy_above_hull_meV_per_atom": 105, "magnetic_order": "none"}, "notes_on_the_results": {"notes": ["The parameters are for atoms at rest. Velocities are for the γ ray of 73 keV. The splitting has the sign of eQVzz, for the ground level's tabulated quadrupole moment Q of +751 mb (Stone, IAEA, INDC(NDS)-0833, 2021).", "By Löwdin's projections in the DFT code, Ir's d orbitals hold 8.01 electrons, and dxy + dx²−y² − (dxz + dyz)/2 − dz² is −0.01, with z along the axis of Vzz. These counts move charge from anions to cations, so they compare only between sites with like neighbours, and to about 0.03 electron. A positive imbalance makes Vzz more positive, but uneven p orbitals, which aren't counted, often outweigh it.", "The isomer shift is against Ir metal, from the density at the nucleus by a straight line that is fitted to the measured shifts of 7 sites. So few sites make the known error itself unsure, and five of them are complex ions, which we calculated in salts of our own choice."]}, "run_times": {"this_property": ["r²SCAN single point with electric field gradients (9 atoms, 3,087 k-points): 3.0 min on 4 vCPUs (Intel Xeon).", "r²SCAN single point with electric field gradients on a coarser k-mesh as a check (9 atoms, 1,575 k-points): 2.3 min on 4 vCPUs (Intel Xeon).", "r²SCAN single point (9 atoms, 726 k-points): 33 s on 4 vCPUs (AMD EPYC).", "Together these used 23 vCPU-minutes."]}}